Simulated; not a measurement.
{"molecule": "Sc(iPr)Cl2", "what": "The cross section and rate for the ionisation of dichloro(isopropyl)scandium by electrons, with its polarisability, in the gas", "formula": "C3H7Cl2Sc", "ligands": {"iPr": "isopropyl"}, "about": "Each species is calculated as one molecule in vacuum, in its lowest form found. Molecules are chosen to fill series, and some have never been made.", "note": "Sc(iPr)Cl2 has 1 further Sc–C contact at a bonding distance (2.47 Å) and 1 further Sc–H contact at a bonding distance (2.19 Å).", "series": ["The ions of M(iPr)Cl2, in the gas", "The ions of ScCl2X, in the gas"], "method": {"structure": "The lowest form found of the neutral, a singlet, from starts that the learned potential OrbMol-v2 proposed. It was relaxed in ωB97X-D3(BJ), in PySCF.", "cross_section": "The binary-encounter-Bethe (BEB) model of Kim and Rudd (Phys. Rev. A 50, 3954), a formula with no fitted constant, on the binding and kinetic energies of Hartree–Fock orbitals from PySCF 2.15.1. Those are in def2-TZVP. The level with the largest share (99%) of the orbital that ωB97X-D3(BJ)'s ion lacks is moved to ωB97M-V's vertical ionisation energy, as is any that lies above that, and the others keep Hartree–Fock's energies, which are often too deep. The rates depend strongly on those levels, so they're rougher than the peak. It's the total over all the ions that a collision gives, but leaves out excitation followed by autoionisation. Orbitals of like energies are listed together. Atoms beyond Ne have that basis uncontracted, and SBKJC core potentials, after Huo and Kim (Chem. Phys. Lett. 319, 576). Ionisation from those cores is left out.", "on_G₀W₀'s_levels": "The same sum, on ωB97X-D3(BJ)'s orbitals in that basis, with their binding energies from PySCF's G₀W₀ (density-fitted, by analytic continuation), and with no level moved. Each estimates a band of the photoelectron spectrum, without spin–orbit coupling, though beyond about 20 eV a real band often breaks up into satellites. Levels that DFT puts deeper than 40 eV only keep DFT's energies, and are marked so. A level's make-up is Löwdin's, in the free atoms' orbitals.", "dipole_and_polarisability": "ωB97M-V without its VV10 term, in PySCF, with all electrons in x2c-TZVPPall and diffuse functions. The polarisability is the electronic part alone, from the dipole in small static fields."}, "checks_against_measurements": ["On 1 measured peak cross section of a transition metal's compound, BEB on Hartree–Fock's levels is off by 0.30 Å² (2.0%), but that is too few to judge. BEB on G₀W₀'s levels is off by 9.7%.", "The rates, and the cross sections away from the peak, aren't checked.", "On 23 measured first photoelectron bands of transition metals' compounds (mostly closed shells), G₀W₀ is off by a mean of 0.25 eV (2.6%) and at most 0.7 eV, which passes the limit of 5% that was set beforehand. Their deeper levels aren't checked.", "On 16 measured polarisabilities (of hydrides, halides, three metallocenes and OsO4), ωB97M-V is off by a mean of 0.31 Å³ (3.6%), which passes the limit of 6% that was set beforehand, as do its trends. It had no case like this one, so this counts as unchecked."], "vertical_ionisation_energy_eV": {"ωB97M-V": 8.82, "PBE0-D3(BJ)": 8.64, "r²SCAN-D4": 8.49, "B2GP-PLYP-D3(BJ)": 8.73, "CCSD(T)": 8.82}, "Hartree–Fock_orbitals_[binding_eV,kinetic_eV,electrons]": [[9.7, 37.5, 2, "moved to the ionisation energy"], [12.3, 22.4, 6], [12.4, 22.5, 2], [13.0, 26.8, 2], [13.6, 28.3, 4], [13.8, 31.0, 2], [15.3, 26.3, 2], [15.8, 27.5, 2], [16.9, 25.2, 2], [17.4, 25.1, 2], [21.7, 33.7, 2], [26.0, 34.7, 2], [28.5, 16.4, 4], [29.1, 33.5, 2], [45.3, 56.7, 6], [73.0, 32.5, 2], [305.8, 435.9, 6]], "BEB_cross_section_Å²": {"10 eV": 0.192, "12 eV": 0.52, "15 eV": 2.41, "20 eV": 6.53, "30 eV": 12.1, "50 eV": 16.6, "70 eV": 17.5, "100 eV": 16.9, "200 eV": 13.3, "500 eV": 7.72, "1000 eV": 4.66}, "its_peak": {"eV": 72, "Å²": 17.5}, "BEB_rate_coefficient_for_Maxwellian_electrons_m³_per_s": {"kT = 2 eV": {"value": 4.2e-16, "with_the_methods'_highest_and_lowest_ionisation_energies": [4.2e-16, 4.7e-16]}, "kT = 3 eV": {"value": 3.4e-15, "with_the_methods'_highest_and_lowest_ionisation_energies": [3.4e-15, 3.7e-15]}, "kT = 5 eV": {"value": 2.3e-14, "with_the_methods'_highest_and_lowest_ionisation_energies": [2.3e-14, 2.4e-14]}, "kT = 10 eV": {"value": 1.2e-13, "with_the_methods'_highest_and_lowest_ionisation_energies": [1.2e-13, 1.2e-13]}}, "on_G₀W₀'s_levels": {"G₀W₀_levels_[binding_eV,kinetic_eV,electrons,make-up]": [[8.9, 41.2, 2, "60% C 2p"], [11.5, 22.9, 4, "96% Cl 3p"], [11.6, 23.3, 4, "87% Cl 3p"], [12.0, 28.0, 2, "89% Cl 3p"], [12.6, 27.0, 2, "72% Cl 3p"], [12.8, 30.0, 2, "50% C 2p, 30% H 1s"], [12.9, 33.1, 2, "66% C 2p, 24% H 1s"], [14.4, 26.9, 2, "60% C 2p, 35% H 1s"], [14.9, 28.5, 2, "67% C 2p, 28% H 1s"], [15.8, 25.7, 2, "65% C 2p, 29% H 1s"], [16.2, 25.9, 2, "65% C 2p, 27% H 1s"], [19.4, 34.6, 2, "33% C 2p, 32% C 2s"], [23.1, 35.7, 2, "49% C 2s, 33% H 1s"], [23.8, 16.3, 4, "88% Cl 3s"], [25.2, 34.8, 2, "59% C 2s, 24% H 1s"], [39.4, 56.0, 6, "98% Sc 3p"], [62.5, 32.2, 2, "97% Sc 3s", "DFT's"], [280.0, 435.5, 6, "99% C 1s", "DFT's"]], "BEB_cross_section_Å²": {"10 eV": 0.156, "12 eV": 0.662, "15 eV": 3.23, "20 eV": 7.87, "30 eV": 14.1, "50 eV": 18.8, "70 eV": 19.6, "100 eV": 18.8, "200 eV": 14.6, "500 eV": 8.46, "1000 eV": 5.09}, "its_peak": {"eV": 70, "Å²": 19.6}, "BEB_rate_coefficient_for_Maxwellian_electrons_m³_per_s": {"kT = 2 eV": 5.1e-16, "kT = 3 eV": 4.3e-15, "kT = 5 eV": 2.8e-14, "kT = 10 eV": 1.4e-13}, "agreement": "Its first level, at 8.94 eV, is 1% above ωB97M-V's vertical ionisation energy. Its peak is 12% above that on Hartree–Fock's levels, and its rate at kT = 3 eV is 24% above theirs."}, "in_ωB97M-V": {"dipole_moment_D": 3.25, "mean_polarisability_Å³": 14.9}, "atoms_in_ωB97X-D3(BJ)_Å": "Sc 0.000 0.000 0.000; C -0.815 -1.605 1.686; C -1.633 -1.265 0.437; C -1.793 -2.441 -0.524; H 0.306 -1.548 1.518; H -1.022 -0.933 2.534; H -0.922 -2.647 2.028; H -2.594 -0.807 0.718; H -0.816 -2.828 -0.866; H -2.352 -2.145 -1.426; H -2.332 -3.289 -0.063; Cl -0.077 2.055 1.042; Cl 1.457 -0.730 -1.641", "run_times": ["ωB97X-D3(BJ) relaxations of a neutral species, with its vibrations, and its single points in four functionals and with spin–orbit coupling, and its ions at that structure, its Hartree–Fock orbitals and its dipole in small fields, in PySCF (13 atoms): 933 s on 8 vCPUs (AMD EPYC).", "ωB97X-D3(BJ) single points of a neutral and its cation, with the neutral's Hartree–Fock orbitals and G0W0 levels, in PySCF (13 atoms): 149 s on 4 vCPUs (AMD EPYC)."]}